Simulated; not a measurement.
{"formula": "SrBi3", "space_group": "Pm-3m", "property": "plasma frequency and Fermi velocity", "method": {"name": "r²SCAN+rVV10", "program": "The DFT code and BoltzTraP2 26.3.1", "known_error": "In our tests on 28 metals, its plasma frequencies missed the measured ones by 13% in the median and were mostly too high, most of all in the magnets Fe and FeSn, at 1.7 and 2.6 times the measured."}, "notes": ["BoltzTraP2 interpolated the bands from 84 irreducible k-points. The sums over the Fermi surface are at 300 K, without spin–orbit coupling. The plasma frequency is Drude's, unscreened. All electrons are taken to have one mean free path λ, which isn't calculated. Correlations that make electrons heavier are left out."], "values": {"plasma_frequency_eV": 6.78, "rms_fermi_velocity_1e5_m_per_s": 11.6, "resistivity_times_mean_free_path_1e-16_ohm_m2": 12.9}, "structure": {"cell": {"a": 5.019}, "sites": [["Sr", "1a", 0, 0, 0], ["Bi", "3c", 0, 0.5, 0.5]], "relaxed_in": "r²SCAN+rVV10", "starting_structure": "a calculated one from the Materials Project"}, "ground_state": {"method": "r²SCAN+rVV10", "program": "dft", "energy_above_hull_meV_per_atom": 35, "magnetic_order": "none"}, "run_times": {"this_property": ["r²SCAN+rVV10 single point with band energies, 2 runs (4 atoms, 500 k-points): 8 s (bands at 35 k-points) and 8 s (bands at 84 k-points) on 4 vCPUs (AMD EPYC).", "r²SCAN+rVV10 single point with band energies (4 atoms, 500 k-points, bands at 320 k-points): 9 s on 16 vCPUs (Intel Xeon).", "BoltzTraP2, band interpolation and Boltzmann transport, 2 runs (4 atoms, 4 bands): 6 s (84 irreducible k-points) and 7 s (35 irreducible k-points) on 4 vCPUs (AMD EPYC).", "Together these used 4.3 vCPU-minutes."]}}